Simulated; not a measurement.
{"series": "Ti through monolayer h-BN with a single B vacancy, under biaxial tension", "what_changes": "the strain", "about": "These values are gathered from the members' own records, and the series may have further members that aren't given here. A pair of members is compared in the methods that have both. The methods disagree on it if two put it in opposite orders, each by more than any stated margin, and it's otherwise too close to tell if one is within that margin. Signs are counted likewise. A percentage is null where the mean size is within the margin. Agreement between methods doesn't show that they're right.", "quantities": [{"quantity": "the barrier for one neutral atom to pass through, from where it lands on the upper face (0 where it falls into the opening; a low one can hide a deep trap, as it leaves out the energy to get away), in eV", "methods_and_checks": ["Plane-wave PAW DFT in our DFT code, on a neutral, free-standing sheet. r²SCAN+rVV10 (in TaS₂ and NbS₂, rev-vdW-DF2) relaxed the minima and paths, which the learned potential PET-MAD-S 1.6 proposed, and the other functionals are single points at its structures. The barriers are unchecked, as we found no measured one for a metal's passage through a known opening. Against related measurements, mostly on supported sheets or bulk crystals, r²SCAN+rVV10 missed two of our marks. Taking a top under the free atom's energy plus 0.3 eV as passable, it gave 4 of 5 reported outcomes (3 of them inferred with DFT's help), but not the only one that was blocked, Au at bilayer silica. For K on graphene it gave a binding 46% (0.46 eV) stronger, and a height just over 7% lower, than those on graphite, against marks of 25% and 7%. It met our marks on 6 bond lengths in graphene's holes (1.2% off on average; 4 are EXAFS fits of N-doped carbon powders) and on adatoms' sites and magnetism (5 of 6 right, but not Co's site). The search can miss a lower path or minimum. A second one, with other random starts and twice the effort, moved 5 of 58 random cases' barriers by over 0.1 eV: one down by 0.4 eV (53%), and four up by 8 to 14%. Another learned potential led DFT to a barrier over 0.1 eV lower in 2 of 27 (by 4 to 5%), and to such a deeper minimum in 1 of 28 (by 7% of its binding). Cells about twice as large moved 10 barriers by 0.05 eV on average (1.5% of their mean, but 45% of the smallest), and their binding energies by up to 7%, though the cases that depend most on the k-mesh weren't among them. In 4 cases VASP, on the same structures, differed by up to 0.02 eV in the barrier (at most 8%) and up to 0.13 eV in the binding energy (29% of that one)."], "members": [{"member": "0%", "note": "In r²SCAN+rVV10 the opening holds the atom 10.6 eV more tightly than the perfect sheet does, so getting away costs more than passing.", "r²SCAN+rVV10": 1.28, "HSE06+rVV10": 1.27, "rev-vdW-DF2": 1.23, "RPBE": 1.19}, {"member": "2%", "note": "In r²SCAN+rVV10 the opening holds the atom 10.6 eV more tightly than the perfect sheet does, so getting away costs more than passing.", "r²SCAN+rVV10": 1.04, "HSE06+rVV10": 0.97, "rev-vdW-DF2": 1.07, "RPBE": 1.13}, {"member": "4%", "note": "In r²SCAN+rVV10 the opening holds the atom 10.8 eV more tightly than the perfect sheet does, so getting away costs more than passing.", "r²SCAN+rVV10": 0.59, "HSE06+rVV10": 0.49, "rev-vdW-DF2": 0.65, "RPBE": 0.76}, {"member": "6%", "note": "In r²SCAN+rVV10 the opening holds the atom 10.8 eV more tightly than the perfect sheet does, so getting away costs more than passing.", "r²SCAN+rVV10": 0.22, "HSE06+rVV10": 0.16, "rev-vdW-DF2": 0.26, "RPBE": 0.32}], "agreement": {"margin": 0.1, "all methods": {"on_each_member's_sign": {"agree": 4, "disagree": 0}, "on_each_pair's_order": {"agree": 5, "disagree": 0, "too_close_to_tell": 1}}, "HSE06+rVV10 against r²SCAN+rVV10": {"on_each_member's_sign": {"agree": 4, "disagree": 0}, "on_each_pair's_order": {"agree": 6, "disagree": 0}, "mean_difference": -0.06, "mean_absolute_difference_as_percent_of_the_mean_size": 7.7, "mean_absolute_difference_in_changes_between_members_as_percent_of_their_mean_size": 7.7}, "rev-vdW-DF2 against r²SCAN+rVV10": {"on_each_member's_sign": {"agree": 4, "disagree": 0}, "on_each_pair's_order": {"agree": 6, "disagree": 0}, "mean_difference": 0.02, "mean_absolute_difference_as_percent_of_the_mean_size": 5.8, "mean_absolute_difference_in_changes_between_members_as_percent_of_their_mean_size": 9.4}, "RPBE against r²SCAN+rVV10": {"on_each_member's_sign": {"agree": 4, "disagree": 0}, "on_each_pair's_order": {"agree": 5, "disagree": 0, "too_close_to_tell": 1}, "mean_difference": 0.0675, "mean_absolute_difference_as_percent_of_the_mean_size": 14.4, "mean_absolute_difference_in_changes_between_members_as_percent_of_their_mean_size": 21.8}}}, {"quantity": "the atom's binding energy in the deepest minimum that was found at the opening with the sheet's atoms in their places, from the free atom (positive where it binds), in eV", "methods_and_checks": ["Plane-wave PAW DFT in our DFT code, on a neutral, free-standing sheet. r²SCAN+rVV10 (in TaS₂ and NbS₂, rev-vdW-DF2) relaxed the minima and paths, which the learned potential PET-MAD-S 1.6 proposed, and the other functionals are single points at its structures. The barriers are unchecked, as we found no measured one for a metal's passage through a known opening. Against related measurements, mostly on supported sheets or bulk crystals, r²SCAN+rVV10 missed two of our marks. Taking a top under the free atom's energy plus 0.3 eV as passable, it gave 4 of 5 reported outcomes (3 of them inferred with DFT's help), but not the only one that was blocked, Au at bilayer silica. For K on graphene it gave a binding 46% (0.46 eV) stronger, and a height just over 7% lower, than those on graphite, against marks of 25% and 7%. It met our marks on 6 bond lengths in graphene's holes (1.2% off on average; 4 are EXAFS fits of N-doped carbon powders) and on adatoms' sites and magnetism (5 of 6 right, but not Co's site). The search can miss a lower path or minimum. A second one, with other random starts and twice the effort, moved 5 of 58 random cases' barriers by over 0.1 eV: one down by 0.4 eV (53%), and four up by 8 to 14%. Another learned potential led DFT to a barrier over 0.1 eV lower in 2 of 27 (by 4 to 5%), and to such a deeper minimum in 1 of 28 (by 7% of its binding). Cells about twice as large moved 10 barriers by 0.05 eV on average (1.5% of their mean, but 45% of the smallest), and their binding energies by up to 7%, though the cases that depend most on the k-mesh weren't among them. In 4 cases VASP, on the same structures, differed by up to 0.02 eV in the barrier (at most 8%) and up to 0.13 eV in the binding energy (29% of that one)."], "members": [{"member": "0%", "r²SCAN+rVV10": 11.43, "HSE06+rVV10": 11.55, "rev-vdW-DF2": 11.81, "RPBE": 11.07}, {"member": "2%", "r²SCAN+rVV10": 11.56, "HSE06+rVV10": 11.68, "rev-vdW-DF2": 11.96, "RPBE": 11.04}, {"member": "4%", "r²SCAN+rVV10": 11.81, "HSE06+rVV10": 11.92, "rev-vdW-DF2": 12.23, "RPBE": 11.28}, {"member": "6%", "r²SCAN+rVV10": 12.01, "HSE06+rVV10": 12.1, "rev-vdW-DF2": 12.44, "RPBE": 11.49}], "agreement": {"margin": 0.1, "all methods": {"on_each_member's_sign": {"agree": 4, "disagree": 0}, "on_each_pair's_order": {"agree": 5, "disagree": 0, "too_close_to_tell": 1}}, "HSE06+rVV10 against r²SCAN+rVV10": {"on_each_member's_sign": {"agree": 4, "disagree": 0}, "on_each_pair's_order": {"agree": 6, "disagree": 0}, "mean_difference": 0.11, "mean_absolute_difference_as_percent_of_the_mean_size": 0.9, "mean_absolute_difference_in_changes_between_members_as_percent_of_their_mean_size": 5.0}, "rev-vdW-DF2 against r²SCAN+rVV10": {"on_each_member's_sign": {"agree": 4, "disagree": 0}, "on_each_pair's_order": {"agree": 6, "disagree": 0}, "mean_difference": 0.408, "mean_absolute_difference_as_percent_of_the_mean_size": 3.5, "mean_absolute_difference_in_changes_between_members_as_percent_of_their_mean_size": 8.5}, "RPBE against r²SCAN+rVV10": {"on_each_member's_sign": {"agree": 4, "disagree": 0}, "on_each_pair's_order": {"agree": 5, "disagree": 0, "too_close_to_tell": 1}, "mean_difference": -0.483, "mean_absolute_difference_as_percent_of_the_mean_size": 4.1, "mean_absolute_difference_in_changes_between_members_as_percent_of_their_mean_size": 25.6}}}]}